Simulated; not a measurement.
{"formula": "CaBi3O6", "space_group": "R-3", "property": "orbital make-up of the electronic states", "method": {"name": "r²SCAN, with Löwdin's projections of the states", "program": "our DFT code", "known_error": "In our tests on 61 crystals, our DFT code and VASP agreed within 0.05 eV on a centre and 1 point on a share nine times in ten, but another choice of orbitals often changes a share by 10 to 60% of itself, and typically moves a centre by 0.1 eV, or by 0.3 for an early metal's d and 0.7 for a metal's p."}, "notes": ["Our DFT code projects the states on free atoms' orbitals, made orthogonal by Löwdin's method, and our own script averages over energy, so counts and shares are approximate.", "A shell's centre is the mean energy of the middle 80% of its filled states, over all its element's atoms, and its marks are the means around their 10% and 90% points. Its count includes its share of the bonds, so a formally empty shell has one too.", "What a shell has below the lowest energy that is counted, as in the 2s bands of N, O and F, is left out, so its count can be short.", "Energies are from the Fermi level, and states are counted down to −12 eV, or −17 for Bi 6s. A shell may have gaps between its marks, so its centre is a mean and needn't be a level. Weight in a distant band can pull a mark far out, and the centre too.", "Densities of states are of both spins, and are converged to about 5%, except beside narrow peaks and in dips. Those at the Fermi level are averaged over about 0.1 eV, so beside a steep edge they take in its tail.", "The rest of the states lies in shells that aren't named, such as most elements' outer s, or in no orbital, as between the atoms. Most metals' empty p shells aren't projected on, so their neighbours' counts and shares take in part of that weight.", "The empty d shell of Ca is projected on for the shares, and not for the counts.", "The d shell of Ca is wide enough to take in part of the neighbours' states, so its weight at the Fermi level can be too high.", "These states are calculated without spin–orbit coupling, which would split Bi 6p."], "caution": "The crystal's structure or ground state is in some doubt; see the notes after the results.", "structure": {"cell": {"a": 9.705, "c": 11.803}, "sites": [["Ca", "3a", 0, 0, 0], ["Ca", "3b", 0, 0, 0.5], ["Bi", "18f", 0.0282, 0.2637, 0.2153], ["O", "18f", -0.0282, 0.2011, 0.4008], ["O", "18f", 0.0395, 0.1889, 0.8619]], "relaxed_in": "r²SCAN", "starting_structure": "a calculated one from the Alexandria database"}, "values": {"filled_shells": {"Bi 6s": {"electrons_per_atom": 1.7, "centre_eV": -8.77, "lower_mark_eV": -10.7, "upper_mark_eV": -1.0}, "Bi 6p": {"electrons_per_atom": 1.3, "centre_eV": -4.22, "lower_mark_eV": -5.3, "upper_mark_eV": -2.2}, "O 2p": {"electrons_per_atom": 5.0, "centre_eV": -2.92, "lower_mark_eV": -5.6, "upper_mark_eV": -1.2}}, "states_at_the_fermi_level_per_eV_per_atom": 0.25, "mean_states_per_eV_per_atom_in_ranges_from_the_fermi_level": {"−1.5 to 0 eV": 0.33, "−0.3 to 0 eV": 0.26, "0 to 0.3 eV": 0.27, "0 to 1.5 eV": 0.067}, "shares_at_the_fermi_level_percent": {"O 2p": 69, "Bi 6s": 21, "Bi 6p": 5, "Ca 3d": 1, "the rest": 3}, "states_at_the_fermi_level_per_eV_per_atom_of_its_element": {"Ca 3d": 0.03, "Bi 6s": 0.18, "Bi 6p": 0.046, "O 2p": 0.29}}, "ground_state": {"method": "r²SCAN", "program": "our DFT code", "energy_above_hull_meV_per_atom": 93, "magnetic_order": "none"}, "notes_on_the_results": {"notes": ["Within 1.5 eV of the Fermi level the density of states, per eV and atom and averaged over about 0.1 eV, is highest (0.69) at −1.15 eV. It stays above half of that from −1.28 to −0.98 eV. Within 1.5 eV of the Fermi level it is lowest (0.000) at the upper end of that range.", "The remaining notes are on the crystal's structure and ground state.", "By the formula's charges, its Bi has a partly filled s shell, so in the real crystal those ions may split into two valences and open a gap. In our tests BaBiO₃, SrBiO₃ and BiO₂ were metals with one Bi site, but had gaps in lower forms with two."]}, "run_times": {"this_property": ["Our DFT code, r²SCAN single point with density of states, 2 runs (20 atoms, 5×5×5 k-mesh, 10×10×10 k-mesh for the density of states): 34 to 40 s each on 16 vCPUs (AMD EPYC).", "Of these, the runs added for the analysis of the shells (methods run: r²SCAN) used 9.1 vCPU-minutes.", "Of these, the runs added for the analysis of the Fermi level (methods run: r²SCAN) used 11 vCPU-minutes.", "A calculation may also rest on runs that weren't added for it."]}}